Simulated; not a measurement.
{"formula": "Bi10Mo3O24", "space_group": "C2", "property": "point defect", "of": {"defect": "O vacancy", "site": ["O", "4c", 0.1084, 0.7557, 0.4247]}, "method": {"name": "DD-RSH-CAM supercell at one k-point, with the atoms held where r²SCAN left them after a search in PBEsol, and corrected for its size", "program": "VASP 6.6.1, with our DFT code for the band gap and the permittivities, and pydefect 0.10.1 for the correction", "known_error": "Seven anion vacancies' levels were 0.2 eV from measured ones on average."}, "notes": ["Charges from +2 to −2 were calculated, in a supercell of 74 atoms whose images lie 10.4 Å apart. There, at one mean-value k-point, away from Γ, VASP relaxed 13 defect structures with PBEsol, and then, with r²SCAN, the best at each charge that the defect held. A relaxation stops, often at its first step in the second functional, once it is predicted to gain under 4 meV more in the first or 8 meV in the second, and that gain is counted. One that runs out of steps may have up to 50 meV left. The size correction (after Kumagai and Oba) uses a static permittivity of 24 to 39 by axis. Of three sites it is on the one that is lowest at a charge of +2, by 0.16 and 0.71 eV in PBEsol. Its other charges were started only there, and on another site its levels may differ. Of the 13 sites that O has, only three were calculated.", "The remaining notes are on the crystal's structure and ground state.", "With spin–orbit coupling a gap in r²SCAN is usually too narrow, so it needn't be nearer the real one than the gap without."], "caution": "Some of these results are doubtful; see the notes after them.", "values": {"host_band_gap_eV": 4.58, "stable_charges": null, "transition_levels": [{"charges": "+2/+1", "above_valence_band_eV": 3.34, "below_conduction_band_eV": 1.24}, {"charges": "+1/-1", "above_valence_band_eV": null, "below_conduction_band_eV": null}]}, "structure": {"cell": {"a": 23.734, "b": 5.658, "c": 8.729, "beta": 95.89}, "sites": [["Bi", "4c", 0.0367, 0.0003, 0.324], ["Bi", "4c", 0.0759, 0.5, 0.5907], ["Bi", "4c", 0.1483, 0.4789, 0.2475], ["Bi", "4c", 0.1929, 0.9182, 0.5458], ["Bi", "4c", 0.2397, 0.4764, 0.8126], ["Mo", "2a", 0, 0.5169, 0], ["Mo", "4c", 0.1265, 0.9575, 0.9251], ["O", "2b", 0, 0.2047, 0.5], ["O", "2b", 0, 0.7186, 0.5], ["O", "4c", 0.0102, 0.3472, 0.8353], ["O", "4c", 0.06, 0.6987, 0.0512], ["O", "4c", 0.0757, 0.892, 0.7666], ["O", "4c", 0.1029, 0.2669, 0.405], ["O", "4c", 0.1086, 0.1364, 0.0813], ["O", "4c", 0.1084, 0.7557, 0.4247], ["O", "4c", 0.171, 0.7153, 0.9892], ["O", "4c", 0.1757, 0.1386, 0.8372], ["O", "4c", 0.1757, 0.5725, 0.6438], ["O", "4c", 0.222, 0.7493, 0.3478], ["O", "4c", 0.2231, 0.2642, 0.313]], "relaxed_in": "r²SCAN", "starting_structure": "a calculated one from the Materials Project"}, "ground_state": {"method": "r²SCAN", "program": "our DFT code", "energy_above_hull_meV_per_atom": 0, "magnetic_order": "none"}, "notes_on_the_results": {"notes": ["VASP then ran DD-RSH-CAM on five of the defect's structures and on the perfect cell, with the atoms held. Those are the states that were stable in r²SCAN or might become so, and the hybrid hasn't tested any other charge. The valence-band top is the perfect cell's highest level, moved by r²SCAN's step from its k-point to the true top, and the gap of 4.6 eV is DD-RSH-CAM's by our DFT code. These values leave out spin–orbit coupling, which narrows the ground state's gap by 0.12 eV. DD-RSH-CAM's share of exact exchange falls from 100% at short range to 20% at long range, which is the inverse of the crystal's electronic permittivity, and is half way between at 0.4 Å. Where a band edge is made of d levels whose shell isn't full, DD-RSH-CAM's gap can be far too wide: by 1 to 3 eV in the monoxides from MnO to NiO (Liu et al., 2020, J. Phys.: Condens. Matter 32, 015502). In our tests it is 0.7 eV too wide in TiO₂, whose shell is empty, and in LiCoO₂, whose cobalt has no moment, it is 6.5 eV where HSE06 gives 4.2.", "At a charge of 0 it was run only without spin, between two states that have spin. So a lower state there may have been missed, and the level that skips it isn't settled.", "As the Fermi level rises through the gap, the defect's charge seems to go from +2 to +1, then −1. (+2/+1) lies 3.34 eV above the valence-band top and 1.24 eV below the conduction-band bottom. (+1/−1) isn't settled, and came out 3.44 eV above the valence-band top and 1.14 eV below the conduction-band bottom. It takes more than one electron at once, but there the charge 0 lies 0.01 eV higher, so near that a negative U isn't shown.", "Counting from the valence-band top, the study from r²SCAN's energies, in HSE06's gap of 3.8 eV, has (+2/+1) at 2.77 eV; (+1/0) at 2.91 eV; (0/−1) at 3.17 eV. That puts (+2/+1) 1.05 eV, (+1/0) 0.91 eV and (0/−1) 0.65 eV below HSE06's conduction-band bottom. That study's energy at a charge of +1 isn't plain r²SCAN's, whose self-interaction tends to spread a carrier. The trapped electron's energy is taken from its orbital, as calculated in the same structure without that carrier.", "At a charge of +2, its 4 nearest Bi (at first 2.24 to 2.46 Å away) move about 0.25 Å outwards, and its 2 nearest O (at first 2.58 to 2.73 Å away) move about 0.3 Å inwards. At a charge of +1, with one unpaired electron and 81% of the atoms' spin on one Mo, its 4 nearest Bi (at first 2.24 to 2.46 Å away) move about 0.25 Å outwards, and its 2 nearest O (at first 2.58 to 2.73 Å away) move about 0.25 Å inwards. At a charge of −1, with one unpaired electron and 80% of the atoms' spin on one Mo, its 4 nearest Bi (at first 2.24 to 2.46 Å away) move by up to 0.3 Å outwards and 0.3 Å inwards, and its 2 nearest O (at first 2.58 to 2.73 Å away) move by up to 0.2 Å outwards.", "At a charge of −1, DD-RSH-CAM leaves a force of 1.4 eV/Å, net of any in the perfect cell, on an atom, so that state might gain up to some tenths of an eV by relaxing. With self-interaction taken out, the study in r²SCAN traps an electron 1.05 eV from the conduction-band bottom, at a charge of +1. Methods can differ by half an eV or more on such a carrier, even on one structure.", "The study in r²SCAN has these doubts, which the hybrid hasn't tested. A separate search, for the crystal's neutral vacancies, which our DFT code relaxed from a learned potential's guesses, found this defect lower, with a formation energy at the valence-band top of 1.19 eV at a charge of 0, though perhaps on another site. So a stable charge or a level may be missing or wrong here.", "The remaining notes are on the crystal's structure and ground state.", "The ground state's band edges weren't searched for again with spin–orbit coupling, so its gap with that may be too wide.", "Without spin–orbit coupling, a wide gap in r²SCAN of an oxide of Bi is typically within about 10% of the measured edge of absorption."]}, "run_times": {"this_property": ["Our DFT code, r²SCAN DFPT permittivity and Born charges with their ground state (37 atoms, 25 k-points, further k-points of its own for the field's response): 54 s on 16 vCPUs (AMD EPYC).", "Our DFT code, RPA@r²SCAN dielectric matrix at one q-point with its ground state (37 atoms, 3 k-points, 2,432 empty bands, 100 eV screening cutoff): 4.4 min on 16 vCPUs (AMD EPYC).", "Our DFT code, DD-RSH-CAM single point (37 atoms, 15 k-points): 4.5 min on 16 vCPUs (AMD EPYC).", "Our DFT code, DD-RSH-CAM's screened stand-in single point with band energies (37 atoms, 15 k-points, bands at 4 k-points): 7.6 min on 16 vCPUs (AMD EPYC).", "Our DFT code, r²SCAN single point (37 atoms, 25 k-points): 18 s on 16 vCPUs (AMD EPYC).", "Our DFT code, HSE06 single point with band energies (37 atoms, 15 k-points, bands at 4 k-points): 6.4 min on 16 vCPUs (AMD EPYC).", "Our DFT code, r²SCAN single point with band energies (37 atoms, 36 k-points, bands at 4 k-points): 24 s on 16 vCPUs (AMD EPYC).", "Our DFT code, r²SCAN DFPT Γ-point phonons, permittivity and Born charges with their ground state (37 atoms, 25 k-points, further k-points of its own for the field's response): 4.8 min on 16 vCPUs (AMD EPYC).", "Our DFT code, r²SCAN DFPT Γ-point phonons with their ground state (37 atoms, 80 k-points): 26 min on 16 vCPUs (AMD EPYC).", "pydefect, finite-size charge corrections, 28 runs: 2 to 6 s each on 4 vCPUs, summing to 74 s.", "Its runs, timed or not, include those on the perfect crystal, and the semilocal search for the defect's structures."]}}